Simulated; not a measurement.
{"formula": "Ba2ScAlO5", "space_group": "Cm", "property": "dielectric response", "method": {"name": "r²SCAN perturbation theory, at 0 K", "program": "dft"}, "notes": ["The indices and the reflectance, at normal incidence, hold well below the gap and above the vibrations, and the polarisability is by Clausius and Mossotti's relation. A single permittivity is a mean over directions, and the single index and the reflectance follow from the mean electronic permittivity. The principal indices are listed lowest first, and the birefringence is their spread.", "Tensors have x along a and y in the plane of a and b, and a Born tensor is that of the atom at its site's listed position, with a row for each direction of the field. An element's sites are numbered in the structure's order.", "The listed frequencies are harmonic, at Γ and transverse, with each degenerate set given once, and a negative one is imaginary. Stability away from Γ wasn't calculated.", "The remaining notes are on the crystal's structure and ground state.", "The gap in r²SCAN is typically 20 to 30% too narrow, by our tests."], "caution": "Some of these results are doubtful; see the notes after them.", "structure": {"cell": {"a": 10.069, "b": 5.774, "c": 14.472, "beta": 90.61}, "sites": [["Ba", "2a", 0, 0, 0], ["Ba", "2a", 0.0024, 0, 0.2993], ["Ba", "2a", 0.3193, 0, 0.1497], ["Ba", "2a", 0.3504, 0, 0.658], ["Ba", "2a", 0.667, 0, 0.8343], ["Ba", "2a", 0.6768, 0, 0.4601], ["Sc", "2a", 0.008, 0, 0.5373], ["Sc", "2a", 0.3309, 0, 0.9075], ["Sc", "2a", 0.3377, 0, 0.3909], ["Al", "2a", 0.6447, 0, 0.0516], ["Al", "2a", 0.647, 0, 0.2439], ["Al", "2a", 0.9906, 0, 0.7732], ["O", "2a", 0.1653, 0, 0.7881], ["O", "2a", 0.1976, 0, 0.5095], ["O", "2a", 0.489, 0, 0.9925], ["O", "2a", 0.4933, 0, 0.3026], ["O", "2a", 0.9226, 0, 0.6606], ["O", "4b", 0.1182, 0.2871, 0.1475], ["O", "4b", 0.2372, 0.2665, 0.9845], ["O", "4b", 0.242, 0.2673, 0.311], ["O", "4b", 0.4252, 0.2499, 0.8236], ["O", "4b", 0.4386, 0.2415, 0.4714]], "relaxed_in": "r²SCAN", "starting_structure": "a calculated one from the Alexandria database"}, "values": {"static_permittivity": null, "electronic_permittivity": 3.72, "ionic_permittivity": null, "refractive_index": 1.93, "principal_refractive_indices": [1.922, 1.926, 1.939], "birefringence": 0.017, "reflectance_below_the_gap": 0.101, "electronic_polarisability_Å3_per_formula_unit": 15.9, "static_permittivity_tensor": null, "electronic_permittivity_tensor": [[3.7, 0, 0.01], [0, 3.76, 0], [0.01, 0, 3.71]], "born_charges_e": [{"site": "Ba1", "mean": 2.75, "tensor": [[2.9, 0, 0.35], [0, 3.08, 0], [0.34, 0, 2.28]]}, {"site": "Ba2", "mean": 2.71, "tensor": [[2.87, 0, -0.33], [0, 3.05, 0], [-0.34, 0, 2.23]]}, {"site": "Ba3", "mean": 2.74, "tensor": [[2.93, 0, 0.02], [0, 2.1, 0], [0.03, 0, 3.17]]}, {"site": "Ba4", "mean": 2.72, "tensor": [[2.03, 0, 0.11], [0, 2.33, 0], [0.05, 0, 3.79]]}, {"site": "Ba5", "mean": 2.61, "tensor": [[2.87, 0, 0.07], [0, 2.84, 0], [0.05, 0, 2.11]]}, {"site": "Ba6", "mean": 2.55, "tensor": [[2.85, 0, -0.1], [0, 2.83, 0], [-0.09, 0, 1.99]]}, {"site": "Sc1", "mean": 2.9, "tensor": [[2.91, 0, -0.12], [0, 2.94, 0], [-0.19, 0, 2.84]]}, {"site": "Sc2", "mean": 3.75, "tensor": [[3.81, 0, -0.19], [0, 3.96, 0], [-0.04, 0, 3.47]]}, {"site": "Sc3", "mean": 3.92, "tensor": [[3.98, 0, 0.11], [0, 4.19, 0], [0.05, 0, 3.58]]}, {"site": "Al1", "mean": 2.86, "tensor": [[2.38, 0, -0.31], [0, 3.09, 0], [-0.35, 0, 3.1]]}, {"site": "Al2", "mean": 2.81, "tensor": [[2.34, 0, 0.31], [0, 3.03, 0], [0.35, 0, 3.08]]}, {"site": "Al3", "mean": 2.54, "tensor": [[2.51, 0, 0.06], [0, 2.49, 0], [0.17, 0, 2.61]]}, {"site": "O1", "mean": -2.22, "tensor": [[-2.61, 0, -0.1], [0, -1.91, 0], [0.01, 0, -2.15]]}, {"site": "O2", "mean": -2.36, "tensor": [[-3.05, 0, 0.34], [0, -1.81, 0], [0.05, 0, -2.2]]}, {"site": "O3", "mean": -2.39, "tensor": [[-2.9, 0, -0.53], [0, -2.02, 0], [-0.51, 0, -2.26]]}, {"site": "O4", "mean": -2.4, "tensor": [[-2.85, 0, 0.43], [0, -2.08, 0], [0.48, 0, -2.28]]}, {"site": "O5", "mean": -2.13, "tensor": [[-1.45, 0, 0.21], [0, -1.79, 0], [0.19, 0, -3.15]]}, {"site": "O6", "mean": -2.22, "tensor": [[-1.86, 0.18, -0.01], [0.17, -2.3, -0.02], [-0.02, -0.01, -2.52]]}, {"site": "O7", "mean": -2.4, "tensor": [[-2.28, 0.46, 0.3], [0.4, -2.71, -0.18], [0.17, -0.18, -2.22]]}, {"site": "O8", "mean": -2.4, "tensor": [[-2.29, 0.43, -0.26], [0.36, -2.69, 0.13], [-0.17, 0.18, -2.22]]}, {"site": "O9", "mean": -2.29, "tensor": [[-2.17, -0.31, 0.2], [-0.33, -2.55, 0.37], [0.2, 0.38, -2.16]]}, {"site": "O10", "mean": -2.36, "tensor": [[-2.17, -0.48, -0.38], [-0.53, -2.92, -0.83], [-0.32, -0.61, -1.98]]}], "infrared_active_frequencies_cm-1": [-51, 44, 50, 55, 56, 63, 67, 69, 78, 83, 91, 93, 96, 96, 100, 103, 105, 106, 111, 112, 127, 135, 140, 142, 144, 146, 155, 158, 164, 166, 188, 208, 215, 233, 252, 256, 277, 284, 295, 301, 303, 311, 313, 315, 323, 330, 337, 349, 359, 361, 373, 383, 398, 405, 412, 441, 446, 453, 461, 474, 498, 522, 527, 530, 553, 563, 576, 611, 630, 640, 669, 698, 739, 757, 782, 802, 809, 823], "permittivity_that_each_adds": null, "other_optical_frequencies_cm-1": [], "highest_polar_longitudinal_frequency_cm-1": 834}, "ground_state": {"method": "r²SCAN", "program": "dft", "energy_above_hull_meV_per_atom": 71, "magnetic_order": "none"}, "notes_on_the_results": {"notes": ["The static permittivity is too unsure to count as a result. A vibration at Γ is imaginary, at 51i cm⁻¹, so in r²SCAN the crystal would distort, unless zero-point motion or heat holds it. The ions' response holds only at a minimum. Moving the atoms along the vibration at 51i cm⁻¹ would lower the space group to P1. From the electrons and the real vibrations alone, the static permittivity would be 19.7 along b, and from 17.9 to 20.8 in the plane of a and c, with a mean of 19.5. That leaves out a polar vibration that came out imaginary or at zero, so a real crystal's value may be far higher for a field along that vibration's dipole.", "The lowest optical vibration's kinetic energy is 89% O, and the highest one's 83% O and 14% Al.", "By site, the lowest vibration's kinetic energy is 62% O10 and 11% O5."], "on_the_method": {"known_error": "In our tests against measurements, in r²SCAN, electronic permittivities under 5, in transition metals' compounds, were typically 10% off (4 crystals)."}}, "run_times": {"this_property": ["r²SCAN DFPT Γ-point phonons, permittivity and Born charges with their ground state (27 atoms, 50 k-points, further k-points of its own for the field's response): 3.8 min on 16 vCPUs (Intel Xeon)."]}}